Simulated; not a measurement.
{"formula": "ScAlO3", "space_group": "Pnma", "property": "the elastic constants, and the bulk, shear and Young's moduli", "method": {"name": "small strains, starting from the crystal as relaxed in optB86b-vdW", "program": "VASP 6.6.1", "run_in": "optB86b-vdW", "as_run": ["VASP strained the relaxed crystal, in optB86b-vdW."], "in_general": "The cell is strained slightly along each independent direction, its atoms are relaxed, and the elastic constants are read from the stresses, in the ground state's own method and magnetic order. The moduli are Hill's means for a dense polycrystal at 0 K. They say how a perfect crystal gives at first, and nothing of when it yields or breaks. Our DFT code, VASP or ABINIT gives the forces and stresses, and our own scripts fit the constants to them. Outside our DFT code they also relax the atoms, and they correct VASP's stress for its cutoff."}, "notes": ["VASP strained the relaxed crystal, in optB86b-vdW."], "values": {"bulk_modulus_in_GPa": 217, "shear_modulus_in_GPa": 124, "Young's_modulus_in_GPa": 312}, "structure": {"cell": {"a": 5.241, "b": 7.237, "c": 4.94}, "sites": [["Sc", "4c", 0.0698, 0.25, 0.4781], ["Al", "4a", 0, 0, 0], ["O", "4c", 0.4546, 0.25, 0.6224], ["O", "8d", 0.1942, 0.5624, 0.6906]], "relaxed_in": "optB86b-vdW", "starting_structure": "a measured one from the Crystallography Open Database"}, "notes_on_the_results": {"notes": ["Elastic constants in GPa (atoms relaxed under strains of about 1%, x along a and y in the plane of a and b): C₁₁ = 438, C₁₂ = 151, C₁₃ = 135, C₂₂ = 308, C₂₃ = 132, C₃₃ = 388, C₄₄ = 119, C₅₅ = 115, C₆₆ = 157.", "A polycrystal, by Hill's mean: bulk modulus 217 GPa, shear modulus 124 GPa, Young's modulus 312 GPa, Poisson's ratio 0.26."]}, "run_times": {"this_calculation": ["The learned potential PET-OMat, finite-difference Hessian to precondition DFT's relaxation, 7 runs (20 atoms): 9 to 12 s each on 4 vCPUs (Intel Xeon), summing to 78 s.", "VASP, optB86b-vdW relaxation in a fixed cell for the elastic constants, 7 runs (20 atoms, 96 k-points): from 1.8 min (2 steps) to 3.6 min (3 steps) on 32 vCPUs, summing to 21 min.", "Together these used 11 vCPU-hours."]}}